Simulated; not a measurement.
{"formula": "Pt2CuAu", "space_group": "R-3m", "property": "Mössbauer parameters", "of": {"nucleus": "197Au"}, "method": {"name": "r²SCAN", "program": "dft", "known_error": "Those of linear gold(I) were 11 to 38% too small, and those of square-planar gold(III) up to 1.9 mm/s off, most of all where the measured one is near zero."}, "notes": ["Spin–orbit coupling is left out, which can move the gradients at and beside Pt and Au. In our tests it moved some heavy elements' by next to nothing, and Bi's in Bi₂Se₃ by over half."], "structure": {"cell": {"a": 2.771, "c": 27.074}, "sites": [["Pt", "6c", 0, 0, 0.2569], ["Cu", "3a", 0, 0, 0], ["Au", "3b", 0, 0, 0.5]], "relaxed_in": "r²SCAN", "starting_structure": "a calculated one from the Alexandria database"}, "values": {"sites": {"Au": {"isomer_shift_mm_per_s": null, "quadrupole_splitting_mm_per_s": 0.18, "Vzz_1e21_V_per_m2": 1.71, "asymmetry": 0, "Vzz_axis": "along c"}}}, "ground_state": {"method": "r²SCAN", "program": "dft", "energy_above_hull_meV_per_atom": 33, "magnetic_order": "none"}, "notes_on_the_results": {"notes": ["The parameters are for atoms at rest. Velocities are for the γ ray of 77.3 keV. The splitting has the sign of eQVzz, for the ground level's tabulated quadrupole moment Q of +547 mb (Stone, IAEA, INDC(NDS)-0833, 2021).", "At Au the isomer shift comes out as −0.70 mm/s.", "By Löwdin's projections in the DFT code, Au's d orbitals hold 9.74 electrons, and dxy + dx²−y² − (dxz + dyz)/2 − dz² is 0.00, with z along the axis of Vzz. These counts move charge from anions to cations, so they compare only between sites with like neighbours, and to about 0.03 electron. A positive imbalance makes Vzz more positive, but uneven p orbitals, which aren't counted, often outweigh it.", "The isomer shift is against a source in Pt, from the density at the nucleus by a straight line that is fitted to the measured shifts of 12 sites. It misses those by nearly a fifth of their range, so the shift isn't given as a value."]}, "run_times": {"this_property": ["r²SCAN single point with electric field gradients (4 atoms, 16,000 k-points): 2.3 min on 4 vCPUs (Intel Xeon).", "r²SCAN single point with electric field gradients on a coarser k-mesh as a check (4 atoms, 6,912 k-points): 48 s on 4 vCPUs (Intel Xeon).", "r²SCAN single point (4 atoms, 3,456 k-points): 25 s on 4 vCPUs (AMD EPYC).", "Together these used 14 vCPU-minutes."]}}